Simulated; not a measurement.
{"title": "Selective deposition: the packing of a layer of triazole [1,2,4-triazole] on bare TiN(100)", "series": [{"series": "Selective deposition: a layer of triazole [1,2,4-triazole] on each surface", "what_changes": "the surface"}, {"series": "Selective deposition: a layer of each inhibitor on bare TiN(100)", "what_changes": "the inhibitor"}], "layer": "a layer of C₂H₂N₃ from triazole, held by N–Ti bonds", "equation": "triazole → C₂H₂N₃* + ½ H₂", "notation": "A star marks what is bound to the surface.", "method": {"slab": "The slab was cut from the bulk crystal, with 4 atomic layers. The lowest 2 are held at the bulk's places. Its pattern was then repeated in a wider cell. For this record DFT relaxed all but the 80 held atoms of the slab's 160 (Ti₈₀N₈₀), in a periodic cell of 13.36 by 13.36 Å at 90° (1.78 nm²) that is 25 Å high.", "dft": "Plane-wave PAW DFT, with a cutoff of 510 eV (around which the plane waves fade out), a 2×2 mesh of k-points shifted from Γ by 0.5 and 0.5 of a step, Gaussian smearing of 0.2 eV and a dipole correction. Each gas is one molecule in a box, at the same cutoff. Structures were converged on r²SCAN+rVV10's own forces, nearly always to 0.04 eV/Å, and to 0.1 unless a doubt says otherwise, by our optimiser, in which a learned potential only chooses the next point. Each energy is then a single point with a search for lower electronic states, magnetic ones included. The values in optB88-vdW, rev-vdW-DF2 and RPBE are such single points on r²SCAN+rVV10's structures, and not those methods' own minima or saddles. RPBE has no dispersion term, so can put a state that dispersion binds, as it does a large adsorbed molecule, far too high.", "form": "Its form is the product of a first reaction on the clean face: scission of its N–H bond at the face's N. Our rule on r²SCAN+rVV10's rates picked it as the likeliest to last, of the forms that were calculated. The hydrogen that it leaves on the face is taken to go as H₂, with no barrier calculated. The fragment may well go on to lose more, which this layer leaves out.", "search": "Molecules were added one at a time, from 1077 starts in all, which the potential PET-MAD (PET-MAD-S 1.6, learned from r²SCAN without spin), with D3(BJ) added, relaxed and ranked. The molecules could change their sites, and evenly spaced starts were tried too. The best were also annealed from 450 K with a second learned potential. At each listed coverage DFT took a few steps from the best few of each search, and relaxed the lowest. A lower packing may exist."}, "known_errors": ["This method's transition states missed our check against measurements: r²SCAN+rVV10 put 18 of 19, mostly of small molecules on silicon and metals, lower against the gas than experiments do, and was off by 0.38 eV on average (76% of their mean size, or 3.7 decades in a rate at 250 °C), and rev-vdW-DF2 by 0.30 eV (59%). A second check judged r²SCAN+rVV10's mean errors by pass marks that we fixed beforehand. Its measurements are mostly of small molecules, and its desorptions mostly of weakly bound ones, near 200 K. The 55 free-energy barriers to desorption from metals were 22% off, mostly too high, which passes, but is no better than guessing one value for all (rev-vdW-DF2 was 30% off, mostly too low, and misses). Without Au and Ag r²SCAN+rVV10's error is 32%, which would miss. The 31 on bare oxides and graphite were 18% off, which passes (rev-vdW-DF2 was 29% off, and misses). The 20 prefactors of desorption were 1.5 decades off, mostly too high, which only just passes, but is no better than guessing one value for all. The 16 free-energy barriers to a first reaction on metals were 26% off, mostly too low, which misses (rev-vdW-DF2 was 26% off, mostly too low, and misses). The 14 free-energy barriers to a layer's decomposition on metals were 51% off, mostly too high, which misses, and is no better than guessing one value for all (rev-vdW-DF2 was 50% off, and misses). The worst was four times too high, in a perfect layer that left its fragments no free site, and 3 more layers gave no value. The 10 chances that a precursor reacts at a collision were 4.2 decades off, too high in 8, which misses, and is no better than guessing one value for all (rev-vdW-DF2 was 4.0 decades off, too high in 8, and misses). About half of those references are our estimates from the dose that saturates a face, whereas the calculation is for its best site. The 12 chances that H₂ or CH₄ reacts at a collision with a metal were 1.6 decades off, too high in 12, which passes (rev-vdW-DF2 was 1.0 decades off, too high in 10, and passes). The 43 full layers' densities were 27% off, which misses. On metals the outcome was right for 42 of 43 molecules that react on heating, and 18 of 27 that leave whole, which misses. Another 5 of its slowest cases hadn't ended. No rate was checked for a precursor of Mo, Ru or Hf, on a native oxide, or for any precursor on a layer.", "Of 30 random early layers that were searched again, twice as hard and from another seed, 28 (nine on conductors) were compared in r²SCAN+rVV10, as the other two had since been given another form. The full layer's count changed in 10 (36%), by one molecule in seven and by two in three, so its density is rough. At the same coverage the mean energy of adding moved by 0.05 eV on average (4% of its mean size), either way. The first molecule's moved by over 0.1 eV in five, and by 0.69 eV (32%) at most.", "Every molecule takes one form, that of the first on the clean face, and counts only if it lies about as close to the face as that. Later reactions, such as further bonds to the face or cross-links, are left out, as are the barriers to adding each molecule. The cell holds a whole number of molecules, so the density comes in steps of 0.56 per nm². A real layer has disorder and gaps that so small a cell can't show.", "Energies are electronic ones, extrapolated to no smearing, with no zero-point, thermal or entropy terms and no spin–orbit coupling. They hold for this slab and coverage, and the slab's size wasn't varied for this case.", "These are calculated steps on ideal slabs, and no forecast of whether or where a film grows, even where the methods agree. A rule that we built on such steps called 22 of 50 published cases of selective deposition rightly (44%), where always saying “no selectivity” gets 25."], "coverages": {"about": "An energy of adding is the equation's, for each molecule that was added since the row before, and is negative where that is favourable. Heights are those of each molecule's top atom above the clean face's four highest heavy atoms. The hidden share and the widest opening (a circle's diameter) are of the molecules' van der Waals spheres, seen from straight above. The spacing is the mean distance to the nearest molecule's foot. Charges are Bader's, for each molecule's largest fragment. All but the energies are r²SCAN+rVV10's.", "in_order": [{"molecules": 0, "per_nm2": 0.0, "dipole_e_Å": -0.25, "work_function_eV": 2.81}, {"molecules": 1, "per_nm2": 0.6, "energy_of_adding_eV": {"r²SCAN+rVV10": -2.02, "rev-vdW-DF2": -1.77, "optB88-vdW": -1.92, "RPBE": -1.08}, "bonds_to_the_face": {"N–Ti": {"for_each_molecule": 2.0, "mean_Å": 2.21}}, "heights_Å": [4.2], "spacing_Å": 13.4, "hidden_share": 0.1, "widest_opening_Å": 12.7, "charge_e": -0.76, "dipole_e_Å": -0.89, "work_function_eV": 3.45}, {"molecules": 2, "per_nm2": 1.1, "bonds_to_the_face": {"N–Ti": {"for_each_molecule": 2.0, "mean_Å": 2.21}}, "heights_Å": [4.2, 4.2], "spacing_Å": 6.7, "hidden_share": 0.21, "widest_opening_Å": 8.1, "charge_e": -0.74, "dipole_e_Å": -1.42, "work_function_eV": 3.98}, {"molecules": 3, "per_nm2": 1.7, "bonds_to_the_face": {"N–Ti": {"for_each_molecule": 2.0, "mean_Å": 2.19}}, "heights_Å": [4.1, 4.1, 4.2], "spacing_Å": 3.7, "hidden_share": 0.32, "widest_opening_Å": 8.9, "charge_e": -0.71, "dipole_e_Å": -1.8, "work_function_eV": 4.35}, {"molecules": 4, "per_nm2": 2.2, "bonds_to_the_face": {"N–Ti": {"for_each_molecule": 2.0, "mean_Å": 2.2}}, "heights_Å": [4.1, 4.1, 4.1, 4.1], "spacing_Å": 4.8, "hidden_share": 0.42, "widest_opening_Å": 9.6, "charge_e": -0.71, "dipole_e_Å": -2.23, "work_function_eV": 4.79}, {"molecules": 6, "per_nm2": 3.4, "bonds_to_the_face": {"N–Ti": {"for_each_molecule": 2.0, "mean_Å": 2.19}}, "heights_Å": [4.1, 4.1, 4.1, 4.2, 4.2, 4.2], "spacing_Å": 4.7, "hidden_share": 0.61, "widest_opening_Å": 5.5, "charge_e": -0.7, "dipole_e_Å": -2.83, "work_function_eV": 5.39}, {"molecules": 7, "per_nm2": 3.9, "bonds_to_the_face": {"N–Ti": {"for_each_molecule": 2.0, "mean_Å": 2.19}}, "heights_Å": [4.1, 4.1, 4.2, 4.2, 4.2, 4.2, 4.2], "spacing_Å": 4.7, "hidden_share": 0.7, "widest_opening_Å": 3.3, "charge_e": -0.69, "dipole_e_Å": -3.1, "work_function_eV": 5.65}, {"molecules": 8, "per_nm2": 4.5, "bonds_to_the_face": {"N–Ti": {"for_each_molecule": 2.0, "mean_Å": 2.18}}, "heights_Å": [4.2, 4.2, 4.2, 4.2, 4.2, 4.2, 4.2, 4.2], "spacing_Å": 4.7, "hidden_share": 0.8, "widest_opening_Å": 2.2, "charge_e": -0.68, "dipole_e_Å": -3.34, "work_function_eV": 5.9}, {"molecules": 9, "per_nm2": 5.0, "bonds_to_the_face": {"N–Ti": {"for_each_molecule": 2.0, "mean_Å": 2.17}}, "heights_Å": [4.1, 4.1, 4.1, 4.1, 4.1, 4.1, 4.2, 4.2, 4.2], "spacing_Å": 3.9, "hidden_share": 0.87, "widest_opening_Å": 2.0, "charge_e": -0.67, "dipole_e_Å": -3.5, "work_function_eV": 6.04}, {"molecules": 10, "per_nm2": 5.6, "is": "the full layer", "bonds_to_the_face": {"N–Ti": {"for_each_molecule": 2.0, "mean_Å": 2.17}}, "heights_Å": [4.1, 4.1, 4.1, 4.1, 4.1, 4.1, 4.1, 4.1, 4.1, 4.2], "spacing_Å": 3.5, "hidden_share": 0.94, "widest_opening_Å": 1.1, "charge_e": -0.66, "dipole_e_Å": -3.63, "work_function_eV": 6.15}, {"molecules": 11, "per_nm2": 6.2, "is": "one more than the full layer", "bonds_to_the_face": {"N–Ti": {"for_each_molecule": 1.9, "mean_Å": 2.16}}, "heights_Å": [4.1, 4.1, 4.1, 4.1, 4.1, 4.1, 4.1, 4.1, 4.2, 4.3, 5.0], "spacing_Å": 3.3, "hidden_share": 0.98, "widest_opening_Å": 0.6, "charge_e": -0.65, "dipole_e_Å": -3.73, "work_function_eV": 6.24}]}, "full_layer": {"criterion": "By our own criterion the layer is full once further molecules would each gain over 1.2 eV less than the first, on average. That is, roughly and within bounds of our own, how much more weakly a molecule could bind and still be taken up and stay at 200 °C.", "molecules": 10, "per_nm2": 5.6, "count_by_each_method_among_the_listed_coverages": {"r²SCAN+rVV10": 10, "rev-vdW-DF2": 10, "optB88-vdW": 10, "RPBE": 8}}, "values": [{"quantity": "the energy of adding the first molecule", "eV": {"r²SCAN+rVV10": -2.02, "rev-vdW-DF2": -1.77, "optB88-vdW": -1.92, "RPBE": -1.08}, "agreement": "The slab's 3 methods with dispersion agree on the sign, and span 0.25 eV, or 12% of r²SCAN+rVV10's value. RPBE, without dispersion, has the same sign as r²SCAN+rVV10."}, {"quantity": "the mean energy of adding a molecule, up to the full layer", "eV": {"r²SCAN+rVV10": -1.87, "rev-vdW-DF2": -1.62, "optB88-vdW": -1.83, "RPBE": -0.54}, "agreement": "The slab's 3 methods with dispersion agree on the sign, and span 0.25 eV, or 13% of r²SCAN+rVV10's value. RPBE, without dispersion, has the same sign as r²SCAN+rVV10."}], "notes": ["On a 3×3 mesh of k-points, r²SCAN+rVV10 moves the first molecule's energy by -0.05 eV (2%).", "On a 3×3 mesh of k-points, r²SCAN+rVV10 moves the full layer's mean energy by -0.02 eV (1%)."], "structure": {"about": "The full layer as r²SCAN+rVV10 relaxed it, in Å, without the hydrogens on carbon. The vacuum lies along +z.", "cell_in_the_plane": [[13.36, 0.0], [0.0, 13.36]], "molecules": ["C -2.28 5.59 15.72; N -1.35 6.07 16.56; C -0.41 6.50 15.72; N -0.70 6.30 14.43; N -1.94 5.70 14.44", "C -0.97 9.51 15.68; N -0.05 9.96 16.54; C 0.87 10.48 15.72; N 0.56 10.38 14.43; N -0.66 9.74 14.40", "C -3.93 0.80 15.69; N -3.53 -0.19 16.50; C -3.00 -1.07 15.65; N -3.07 -0.68 14.37; N -3.69 0.56 14.40", "C 2.59 1.83 15.69; N 2.16 2.79 16.51; C 1.65 3.68 15.67; N 1.76 3.33 14.39; N 2.39 2.10 14.40", "C 4.44 5.57 15.66; N 5.37 6.06 16.48; C 6.29 6.52 15.64; N 5.98 6.33 14.36; N 4.75 5.71 14.37", "C 3.01 8.43 15.68; N 3.90 8.98 16.49; C 4.88 9.34 15.65; N 4.62 9.03 14.38; N 3.38 8.43 14.39", "C 9.15 8.42 15.70; N 8.68 9.34 16.54; C 8.18 10.26 15.70; N 8.33 9.94 14.41; N 8.97 8.72 14.41", "C 4.37 -1.10 15.68; N 5.30 -0.66 16.53; C 6.25 -0.22 15.70; N 5.96 -0.38 14.41; N 4.70 -0.96 14.40", "C 5.84 2.75 15.68; N 6.82 3.14 16.51; C 7.71 3.66 15.66; N 7.34 3.59 14.38; N 6.10 2.99 14.40", "C -1.15 2.29 15.65; N -0.71 1.35 16.49; C -0.24 0.42 15.66; N -0.37 0.73 14.37; N -0.97 1.97 14.36"], "atoms_of_the_face_that_they_are_bonded_to": "Ti 0.00 0.02 12.38; Ti 2.68 1.36 12.38; Ti 12.02 9.36 12.38; Ti 1.31 10.71 12.39; Ti 3.99 12.04 12.38; Ti 6.67 -0.03 12.37; Ti 9.35 1.31 12.39; Ti 0.00 6.67 12.39; Ti 2.67 8.02 12.39; Ti 5.32 9.34 12.37; Ti 8.00 10.66 12.37; Ti 10.67 12.03 12.37; Ti 12.03 2.67 12.38; Ti 1.36 4.01 12.38; Ti 4.02 5.36 12.38; Ti 6.68 6.67 12.38; Ti 9.34 8.02 12.39; Ti 5.37 2.68 12.37; Ti 8.03 4.00 12.39; Ti 10.69 5.34 12.40"}, "run_times": ["search for a layer's packing with the learned potential PET-MAD and D3(BJ), 11 runs (167 to 237 atoms): 525 to 1,844 s each on 32 vCPUs (AMD EPYC).", "r²SCAN+rVV10 relaxation, with the learned potential PET-MAD choosing the steps, 3 runs (160 to 223 atoms): 111 to 421 s each on 16 vCPUs (AMD EPYC, Intel Xeon).", "r²SCAN+rVV10 single point, with a search for lower electronic states, 13 runs (160 to 237 atoms): 804 to 3,293 s each on 16 vCPUs (AMD EPYC, Intel Xeon).", "anneals by molecular dynamics, and relaxations with a learned potential, and not DFT, 10 runs (167 to 237 atoms): 126 to 192 s each on one shared H100.", "r²SCAN+rVV10 start of a relaxation, with the learned potential PET-MAD choosing the steps, 50 runs (167 to 237 atoms): 117 to 1,394 s each on 16 vCPUs (AMD EPYC, Intel Xeon).", "r²SCAN+rVV10 relaxation of a molecule in the DFT code, with the learned potential PET-MAD choosing the steps, 2 runs (2 to 8 atoms): 13 to 347 s each on 8 vCPUs (AMD EPYC, Intel Xeon).", "r²SCAN+rVV10 single point of a molecule in the DFT code, with a search for lower electronic states, 2 runs (2 to 8 atoms): 14 to 307 s each on 8 vCPUs (AMD EPYC, Intel Xeon).", "search for a layer's weakest molecule with the learned potential PET-MAD and D3(BJ) (230 atoms): 93 s on 16 vCPUs (AMD EPYC).", "rev-vdW-DF2 single point, with a search for lower electronic states, 12 runs (160 to 237 atoms): 272 to 1,257 s each on 16 vCPUs (AMD EPYC, Intel Xeon).", "optB88-vdW single point, with a search for lower electronic states, 12 runs (160 to 237 atoms): 473 to 1,836 s each on 16 vCPUs (AMD EPYC, Intel Xeon).", "RPBE single point, with a search for lower electronic states, 12 runs (160 to 237 atoms): 397 to 1,484 s each on 16 vCPUs (AMD EPYC, Intel Xeon).", "rev-vdW-DF2 single point of a molecule in the DFT code, with a search for lower electronic states, 2 runs (2 to 8 atoms): 14 to 62 s each on 8 vCPUs (AMD EPYC, Intel Xeon).", "optB88-vdW single point of a molecule in the DFT code, with a search for lower electronic states, 2 runs (2 to 8 atoms): 14 to 53 s each on 8 vCPUs (AMD EPYC, Intel Xeon).", "RPBE single point of a molecule in the DFT code, with a search for lower electronic states, 2 runs (2 to 8 atoms): 7 to 35 s each on 8 vCPUs (AMD EPYC, Intel Xeon).", "r²SCAN+rVV10 single point, with a search for lower electronic states, 3 runs (160 to 230 atoms): 680 to 1,666 s each on 32 vCPUs (AMD EPYC, Intel Xeon)."]}